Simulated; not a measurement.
{"formula": "LaBN2", "space_group": "P-1", "property": "Seebeck coefficient against doping and temperature", "of": {"carriers": "electrons"}, "method": {"name": "Boltzmann equation at a constant relaxation time, on HSE06's bands with spin–orbit coupling, as our own script fitted them to its levels and r²SCAN's", "program": "The DFT code and BoltzTraP2 26.3.1"}, "notes": ["BoltzTraP2 interpolated the bands from 345 k-points that symmetry leaves distinct, and misses further points near the edges by about 2 meV.", "Each mass is that of one parabolic band with as many electrons and the same conductivity or Seebeck coefficient.", "The values without an axis are for grains of all orientations side by side. In so low a symmetry the axes are the conductivity's principal ones, which are found anew at each doping and temperature.", "While one sign of carrier conducts, the coefficient depends on how the relaxation time changes with energy, and not on its length. The second set of values has scattering in proportion to the density of states, which in doped crystals missed measurements by more, nearly always falling short, and sometimes had the wrong sign.", "The highest power factor is sought among the dopings of 10¹⁷ to 10²¹ per cm³ that give the coefficient the carriers' own sign, and leave the Fermi level within 0.5 eV of the gap.", "Doping only moves the Fermi level in the static crystal's bands, which is crude at 10²¹ per cm³. Phonon drag and polarons are left out, and whether the crystal can be so doped or so heated isn't calculated.", "The remaining notes are on the crystal's structure and ground state.", "The gap in r²SCAN is typically 20 to 30% too narrow, by our tests."], "caution": "Some of these results are doubtful; see the notes after them.", "structure": {"cell": {"a": 6.613, "b": 6.929, "c": 7.817, "alpha": 105.95, "beta": 90.6, "gamma": 115.89}, "sites": [["La", "2i", 0.0332, 0.2826, 0.0782], ["La", "2i", 0.0394, 0.2852, 0.5627], ["La", "2i", 0.4436, 0.1629, 0.7979], ["B", "2i", 0.2342, 0.0809, 0.2744], ["B", "2i", 0.3984, 0.7095, 0.8269], ["B", "2i", 0.3987, 0.7215, 0.5143], ["N", "2i", 0.0125, 0.0169, 0.7516], ["N", "2i", 0.2625, 0.5909, 0.3402], ["N", "2i", 0.2665, 0.5548, 0.9212], ["N", "2i", 0.2723, 0.7149, 0.6709], ["N", "2i", 0.3535, 0.1401, 0.4559], ["N", "2i", 0.356, 0.1314, 0.1218]], "relaxed_in": "r²SCAN", "starting_structure": "a measured one from the Crystallography Open Database"}, "values": {"net_doping_per_cm3": [1e+18, 1e+19, 1e+20, 1e+21], "seebeck_coefficient_microvolt_per_K": {"300 K": [-575, -378, -191, -60], "600 K": [-667, -469, -274, -97], "900 K": [-708, -510, -313, -121]}, "seebeck_coefficient_with_scattering_by_density_of_states_microvolt_per_K": {"300 K": [-524, -327, -144, -22], "600 K": [-608, -410, -216, -51], "900 K": [-655, -457, -261, -79]}, "seebeck_coefficient_by_axis_microvolt_per_K": {"best conducting": {"300 K": [-565, -368, -180, -50], "600 K": [-646, -448, -253, -95], "900 K": [-690, -492, -296, -128]}, "second": {"300 K": [-581, -384, -196, -56], "600 K": [-674, -476, -280, -83], "900 K": [-713, -514, -316, -102]}, "third": {"300 K": [-606, -409, -224, -85], "600 K": [-712, -514, -317, -121], "900 K": [-742, -544, -345, -140]}}, "conductivity_over_relaxation_time_1e18_per_ohm_m_s": {"300 K": [0.02, 0.2, 2.0, 19], "600 K": [0.019, 0.19, 1.9, 16], "900 K": [0.017, 0.17, 1.6, 14]}, "conductivity_over_relaxation_time_by_axis_1e18_per_ohm_m_s": {"best conducting": {"300 K": [0.033, 0.32, 3.2, 24], "600 K": [0.027, 0.27, 2.6, 20], "900 K": [0.022, 0.22, 2.1, 17]}, "second": {"300 K": [0.021, 0.21, 2.1, 21], "600 K": [0.021, 0.21, 2.1, 18], "900 K": [0.019, 0.19, 1.8, 15]}, "third": {"300 K": [0.0069, 0.07, 0.75, 12], "600 K": [0.0092, 0.092, 0.95, 11], "900 K": [0.0097, 0.097, 0.98, 9.7]}}, "fermi_level_above_the_conduction_band_bottom_eV": {"300 K": [-0.11, -0.05, 0.02, 0.17], "600 K": [-0.27, -0.15, -0.03, 0.16], "900 K": [-0.46, -0.28, -0.1, 0.13]}, "conductivity_mass_in_electron_masses": {"300 K": [1.4, 1.4, 1.4, 1.5], "600 K": [1.5, 1.5, 1.5, 1.7], "900 K": [1.7, 1.7, 1.7, 2.0]}, "seebeck_mass_in_electron_masses": {"300 K": [1.9, 1.9, 1.9, 2.0], "600 K": [1.9, 1.9, 1.9, 1.7], "900 K": [1.8, 1.8, 1.7, 1.5]}, "highest_power_factor_over_relaxation_time_1e10_W_per_m_K2_s": {"300 K": 8.5, "600 K": 20, "900 K": 24}, "doping_at_that_power_factor_per_cm3": {"300 K": 4e+20, "600 K": 4e+20, "900 K": 5e+20}, "seebeck_coefficient_at_that_power_factor_microvolt_per_K": {"300 K": -104, "600 K": -159, "900 K": -181}, "gap_of_these_bands_eV": 3.25}, "ground_state": {"method": "r²SCAN", "program": "dft", "energy_above_hull_meV_per_atom": 0, "magnetic_order": "none"}, "notes_on_the_results": {"notes": ["The bands are r²SCAN's, corrected by a fit to HSE06's own levels at 52 k-points. Near the edges the fit misses a point that is left out of it by about 8 meV, on average.", "The bands have a gap of 3.25 eV, against a gap of 2.47 eV in r²SCAN with spin–orbit coupling. HSE06 places f bands only roughly, so these results would be unreliable if the narrow f bands of La lay near a band edge, which this calculation doesn't tell.", "Within 0.3 eV of their bottom, the conduction bands have minima at the zone-boundary point k = (0.5, −0.5, 0.5) (one valley) and at Γ (one valley, 0.10 eV higher). Here k is in the reciprocal axes of the conventional cell. Valleys with a barrier of under 15 meV between them count as one.", "The remaining notes are on the crystal's structure and ground state.", "An estimate puts this formula's other structure higher. It rests on a stored DFT result in the DFT code's r²SCAN+rVV10, shifted by a fit to the scale of the DFT code's r²SCAN. Only the shift depends on a structure that a learned potential relaxed."], "on_the_method": {"known_error": "In our only tests with gaps over 1 eV in r²SCAN, on three oxides and TiCoSb, whose gaps reach 2.2 eV, it fell short of all 14 measured coefficients, typically by a third."}}, "run_times": {"this_property": ["r²SCAN+SOC single point with band energies, 7 runs (24 atoms, 48 k-points): from 33 s (bands at 10 k-points) to 91 s (bands at 75 k-points) on 16 vCPUs (AMD EPYC), summing to 7.5 min.", "Gaussian-process model of a hybrid's correction to the bands, 4 runs: 3 s each on 4 vCPUs (AMD EPYC), summing to 12 s.", "HSE06+SOC single point with band energies, 4 runs (24 atoms, 18 k-points, light settings): from 2.1 min (bands at 9 k-points) to 2.8 min (bands at 12 k-points) on 32 vCPUs (AMD EPYC), summing to 9.6 min.", "BoltzTraP2, band interpolation and Boltzmann transport (24 atoms, 15 bands, 345 irreducible k-points): 4 s on 4 vCPUs (AMD EPYC).", "BoltzTraP2, band interpolation and search for valleys (24 atoms, 15 bands, 345 irreducible k-points): 2 s on 4 vCPUs (AMD EPYC).", "Together these used 7.1 vCPU-hours."]}}